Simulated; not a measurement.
{"formula": "NiAu5Ga4", "space_group": "C2/m", "property": "orbital make-up of the electronic states", "method": {"name": "r²SCAN, with Löwdin's projections of the states", "program": "our DFT code", "known_error": "In our tests on 61 crystals, our DFT code and VASP agreed within 0.05 eV on a centre and 1 point on a share nine times in ten, but another choice of orbitals often changes a share by 10 to 60% of itself, and typically moves a centre by 0.1 eV, or by 0.3 for an early metal's d and 0.7 for a metal's p."}, "notes": ["Our DFT code projects the states on free atoms' orbitals, made orthogonal by Löwdin's method, and our own script averages over energy, so counts and shares are approximate.", "A shell's centre is the mean energy of the middle 80% of its filled states, over all its element's atoms, and its marks are the means around their 10% and 90% points. Its count includes its share of the bonds, so a formally empty shell has one too.", "Energies are from the Fermi level, and states are counted down to −12 eV, or −17 for Ga 4s and Ga 4p. A shell may have gaps between its marks, so its centre is a mean and needn't be a level. Weight in a distant band can pull a mark far out, and the centre too.", "Densities of states are of both spins, and are converged to about 5%, except beside narrow peaks and in dips. Those at the Fermi level are averaged over about 0.1 eV, so beside a steep edge they take in its tail.", "The rest of the states lies in shells that aren't named, such as most elements' outer s, or in no orbital, as between the atoms. Most metals' empty p shells aren't projected on, so their neighbours' counts and shares take in part of that weight.", "These states are calculated without spin–orbit coupling, which would split Au 5d."], "structure": {"cell": {"a": 18.398, "b": 3.538, "c": 5.45, "beta": 100.67}, "sites": [["Ni", "2a", 0, 0, 0], ["Au", "2c", 0, 0, 0.5], ["Au", "4i", 0.2924, 0, 0.8749], ["Au", "4i", 0.3221, 0, 0.3946], ["Ga", "4i", 0.1177, 0, 0.2764], ["Ga", "4i", 0.4313, 0, 0.155]], "relaxed_in": "r²SCAN", "starting_structure": "a calculated one from the Alexandria database"}, "values": {"filled_shells": {"Ni 3d": {"electrons_per_atom": 8.9, "centre_eV": -2.19, "lower_mark_eV": -3.5, "upper_mark_eV": -1.2}, "Au 5d": {"electrons_per_atom": 9.6, "centre_eV": -4.8, "lower_mark_eV": -6.4, "upper_mark_eV": -3.1}, "Ga 4s": {"electrons_per_atom": 1.3, "centre_eV": -6.5, "lower_mark_eV": -9.6, "upper_mark_eV": -1.6}, "Ga 4p": {"electrons_per_atom": 2.2, "centre_eV": -3.99, "lower_mark_eV": -8.1, "upper_mark_eV": -0.6}}, "states_at_the_fermi_level_per_eV_per_atom": 0.35, "mean_states_per_eV_per_atom_in_ranges_from_the_fermi_level": {"−1.5 to 0 eV": 0.34, "−0.3 to 0 eV": 0.4, "0 to 0.3 eV": 0.35, "0 to 1.5 eV": 0.3}, "shares_at_the_fermi_level_percent": {"Ga 4p": 43, "Ni 3d": 15, "Au 5d": 14, "Ga 4s": 11, "the rest": 18}, "states_at_the_fermi_level_per_eV_per_atom_of_its_element": {"Ni 3d": 0.52, "Au 5d": 0.095, "Ga 4s": 0.094, "Ga 4p": 0.37}}, "ground_state": {"method": "r²SCAN", "program": "our DFT code", "energy_above_hull_meV_per_atom": 30, "magnetic_order": "none"}, "notes_on_the_results": {"notes": ["Within 1.5 eV of the Fermi level the density of states, per eV and atom and averaged over about 0.1 eV, is highest (0.52) at the lower end of that range. Within 1.5 eV of the Fermi level it is lowest (0.25) at −1.00 eV."]}, "run_times": {"this_property": ["Our DFT code, r²SCAN single point with density of states (10 atoms, 700 k-points, 4,332-point k-mesh for the density of states): 2.0 min on 16 vCPUs (AMD EPYC)."]}}